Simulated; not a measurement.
{"material": "amorphous SiO₂/largely crystalline HfO₂ with an oxide layer of 50% Ba and 50% Ga", "family": "dipole layers between amorphous silica and largely crystalline hafnia", "design": {"dopant": "Ga", "codopant": "Ba", "share": 50}, "added_cations_1e14_per_cm2": {"Ba": 3.63, "Ga": 3.63}, "method": "Learned potentials made this structure. NEP89 quenched the two films, and PET-MAD relaxed them, and then, with every mass set to 25 u, melted the middle of the stack at 5000 K, held it at 3200 K for 4.5 ps, cooled it to 1400 K in 9 ps and then to 100 K, and relaxed it. r²SCAN at 500 eV (PAW, Γ point, dipole correction) then relaxed it for up to 12 steps, towards 0.12 eV/Å. Atoms tagged 0 stayed where the potentials put them, and those tagged 2 moved as one body. The undoped stacks' and crystalline oxides' values were calculated beforehand in the DFT code, with the same PAW files. A threshold shift is the vacuum step of a blank, which is the same stack with a layer of HfO₂, less this stack's.", "check_against_measurements": "This method missed its check: for six elements, differences between mean shifts were 0.32 V off, where 0.25 was allowed and predicting no change gives 0.44. That supports a large change's direction, and not its size. The other quantities are unchecked. No measured shift was compared for Ba. No measured shift was compared for Ga.", "limits": "There is no silicon channel, gate metal or fixed charge, and the layer was put at the interface by hand. The potentials have no explicit long-range electrostatics. PET-MAD's energies favour large dipoles more than r²SCAN's do, so it probably exaggerates differences between layers. The slab's free faces can set its gap. The melt's height is fixed by an assumed volume for each oxide, which the added thickness mostly repeats.", "note": "This is one small glass. Its step scatters from glass to glass by 0.6 to 1.2 V, depending on the layer, so only the mean of many is a prediction. A state's shares are as the DFT code divides it among the atoms, and another division would give other shares.", "zero_of_the_shifts": "The blank only adds HfO₂ to HfO₂, which should shift nothing, yet its vacuum step lies 0.26 ± 0.05 V from that of the stack with no layer, for an unknown cause. So the zero of these shifts is unsure by about that much, and those from the blank were mostly more negative than the measured ones.", "threshold_shift_of_all_cells_V": {"mean": -0.695, "standard_error": 0.082, "cells": 128, "mean_from_the_stack_with_no_layer": -0.43}, "r2SCAN": {"vacuum_step_hafnia_less_silica_eV": -1.459, "slab_gap_eV": 3.487, "highest_filled_state_shares": {"O": 0.91, "Si": 0.05, "Hf": 0.0, "Ga": 0.0, "Ba": 0.03}, "lowest_empty_state_shares": {"O": 0.47, "Si": 0.0, "Hf": 0.5, "Ga": 0.02, "Ba": 0.0}, "threshold_shift_V": -0.317, "largest_force_left_eV_per_angstrom": 0.084, "dopants": {"Ba": {"effective_coordination_number": 5.77, "oxygen_bond_angstrom": 2.731, "share_of_its_oxygens_on_Si": 0.77, "share_of_its_oxygens_on_Hf": 0.35}, "Ga": {"effective_coordination_number": 3.92, "oxygen_bond_angstrom": 1.853, "share_of_its_oxygens_on_Si": 0.42, "share_of_its_oxygens_on_Hf": 0.5}}, "Si_O_Si_bridges": 41, "oxygens_on_one_Si": 14, "O_O_bonds": 0}, "structure_from_the_learned_potentials": {"cell_angstrom": [10.5, 10.5, 30.0], "elements": "O O Si O Si Si Si O O O O Si O O O O O O O Si O Si O Si O Si Si O O Si O Si O O O O O Si O O Si O Si Si O O Si O O O O Si Si O O O Si O Si O O O O O O O O Si O Si Si O O O O O Hf O O Hf Hf Hf O O Hf O O O O O Hf O O Hf Hf Hf Hf O O O O O Hf O Hf O O O Hf O O O O O O O Hf Hf Hf Hf Hf O Hf Hf O O O O O O Hf O O Hf O O O Hf O O Hf O O O O Ga Ba O Ba Ga O O Ga O O Ba Ga O O O Ba O", "tags": "101011100100100101101010100100100100001110111010000001001110011101100010112121111111211222211212121111211221211222221111112121111111211112211111111111111111111111", "positions_angstrom": [[3.076, 10.381, 13.051], [4.858, 1.587, 7.878], [5.028, 6.937, 9.75], [4.294, 5.002, 6.957], [8.584, 1.614, 14.134], [3.972, 1.227, 13.351], [2.655, 4.155, 16.523], [9.667, 4.363, 6.361], [8.791, 8.791, 8.504], [9.938, 2.229, 13.41], [9.619, 6.216, 8.024], [8.195, 3.984, 6.982], [4.512, 6.052, 10.987], [8.882, 0.385, 5.41], [7.023, 5.058, 6.626], [9.557, 3.422, 10.933], [2.601, 3.229, 6.145], [3.129, 7.603, 12.633], [7.094, 2.674, 10.678], [2.325, 1.642, 6.246], [1.084, 4.11, 12.597], [7.65, 1.052, 6.255], [3.543, 4.98, 13.137], [9.894, 7.629, 8.761], [5.872, 9.327, 12.852], [5.708, 5.776, 7.213], [1.197, 8.036, 6.485], [10.356, 7.963, 12.837], [0.794, 8.129, 8.082], [0.125, 5.529, 6.93], [5.848, 8.172, 10.37], [8.999, 10.402, 8.51], [2.305, 1.253, 7.849], [1.821, 4.512, 15.081], [0.942, 1.291, 5.503], [7.701, 0.554, 7.807], [5.988, 5.991, 8.801], [3.509, 1.893, 8.756], [6.682, 0.116, 10.798], [10.32, 9.637, 10.632], [2.371, 3.965, 13.577], [0.524, 9.231, 5.632], [6.619, 9.146, 11.459], [4.163, 6.365, 12.596], [9.108, 4.777, 13.122], [8.339, 3.732, 8.578], [10.032, 3.621, 12.522], [3.242, 3.494, 8.765], [4.696, 9.592, 7.322], [5.389, 7.23, 6.552], [7.774, 2.646, 6.203], [4.857, 0.524, 6.62], [4.173, 8.086, 7.229], [8.058, 8.43, 11.647], [3.883, 7.493, 8.723], [3.593, 0.827, 5.637], [8.552, 2.662, 9.873], [2.549, 0.161, 16.148], [9.729, 8.422, 11.469], [1.544, 5.079, 7.59], [6.196, 0.616, 5.722], [8.997, 0.238, 14.91], [3.469, 1.191, 10.148], [9.838, 7.161, 10.318], [0.556, 6.672, 5.864], [9.09, 1.168, 9.636], [2.884, 2.449, 13.476], [10.387, 0.167, 5.99], [2.803, 8.039, 6.369], [2.924, 4.26, 7.36], [6.531, 1.479, 11.68], [10.269, 0.291, 7.6], [5.078, 2.729, 21.16], [8.494, 0.923, 21.722], [6.156, 4.472, 22.767], [9.63, 9.885, 19.905], [1.881, 6.218, 23.744], [5.154, 6.182, 21.263], [3.289, 4.739, 19.875], [1.465, 6.24, 19.802], [7.395, 3.771, 16.723], [4.254, 1.187, 16.538], [7.632, 5.671, 16.203], [8.623, 7.959, 21.815], [9.566, 0.969, 23.521], [5.045, 9.787, 21.28], [3.212, 2.751, 16.037], [6.155, 0.971, 22.774], [8.352, 2.719, 23.868], [3.211, 7.97, 23.705], [7.044, 6.224, 22.148], [1.62, 8.28, 15.343], [3.84, 5.188, 16.864], [1.882, 9.715, 23.747], [4.153, 7.931, 21.892], [7.045, 2.72, 22.149], [1.98, 2.866, 19.636], [8.35, 6.214, 23.864], [7.63, 2.87, 20.154], [8.826, 3.569, 18.028], [0.67, 7.965, 20.444], [8.616, 0.626, 17.574], [9.568, 4.47, 23.508], [5.598, 6.652, 13.323], [5.627, 2.62, 19.065], [3.207, 0.967, 23.694], [0.13, 2.711, 22.805], [8.619, 8.319, 17.617], [7.045, 9.721, 22.152], [8.581, 4.437, 21.802], [2.637, 6.28, 21.828], [8.35, 9.715, 23.874], [0.129, 6.217, 22.808], [0.129, 9.715, 22.817], [6.154, 7.971, 22.775], [0.842, 4.464, 24.581], [4.105, 4.524, 21.88], [3.984, 0.979, 21.841], [5.484, 9.266, 19.224], [9.09, 4.594, 19.767], [4.448, 5.994, 18.583], [5.971, 4.555, 18.492], [9.567, 7.97, 23.517], [9.061, 7.912, 19.738], [3.209, 4.471, 23.693], [4.043, 7.952, 19.836], [6.401, 0.742, 19.378], [2.594, 9.581, 21.874], [0.247, 1.668, 19.455], [5.801, 7.466, 18.044], [2.736, 8.82, 16.936], [3.756, 2.268, 18.58], [0.841, 0.97, 24.59], [8.667, 1.102, 19.474], [4.857, 0.991, 14.685], [1.512, 9.582, 18.32], [7.83, 6.184, 20.174], [1.88, 2.716, 23.741], [0.84, 7.964, 24.589], [10.062, 6.238, 18.95], [1.149, 9.996, 20.141], [1.614, 3.818, 17.746], [0.599, 4.363, 20.274], [2.659, 2.882, 21.84], [2.47, 6.892, 18.196], [8.292, 9.814, 16.365], [10.245, 6.533, 14.812], [7.224, 8.935, 20.142], [7.595, 5.638, 11.414], [7.242, 7.251, 16.935], [7.522, 1.402, 12.955], [2.613, 0.954, 20.328], [2.818, 8.812, 14.024], [6.031, 2.286, 17.087], [4.199, 8.437, 15.255], [2.342, 9.623, 10.563], [5.746, 8.273, 14.316], [7.135, 8.54, 15.539], [4.498, 9.91, 17.627], [5.049, 1.731, 12.222], [0.487, 1.572, 16.458], [8.158, 2.736, 15.231]]}, "structure_after_r2SCAN": {"cell_angstrom": [10.5, 10.5, 30.0], "elements": "O O Si O Si Si Si O O O O Si O O O O O O O Si O Si O Si O Si Si O O Si O Si O O O O O Si O O Si O Si Si O O Si O O O O Si Si O O O Si O Si O O O O O O O O Si O Si Si O O O O O Hf O O Hf Hf Hf O O Hf O O O O O Hf O O Hf Hf Hf Hf O O O O O Hf O Hf O O O Hf O O O O O O O Hf Hf Hf Hf Hf O Hf Hf O O O O O O Hf O O Hf O O O Hf O O Hf O O O O Ga Ba O Ba Ga O O Ga O O Ba Ga O O O Ba O", "tags": "101011100100100101101010100100100100001110111010000001001110011101100010112121111111211222211212121111211221211222221111112121111111211112211111111111111111111111", "positions_angstrom": [[3.136, 10.369, 12.921], [4.858, 1.587, 7.878], [5.056, 6.958, 9.728], [4.294, 5.002, 6.957], [8.776, 1.611, 13.942], [4.062, 1.198, 13.194], [2.901, 4.176, 16.336], [9.667, 4.363, 6.361], [8.791, 8.791, 8.504], [10.097, 2.242, 13.181], [9.619, 6.216, 8.024], [8.195, 3.984, 6.982], [4.569, 6.064, 10.958], [8.882, 0.385, 5.41], [7.023, 5.058, 6.626], [9.693, 3.477, 10.801], [2.601, 3.229, 6.145], [3.19, 7.548, 12.605], [7.198, 2.713, 10.672], [2.325, 1.642, 6.246], [1.252, 4.154, 12.446], [7.65, 1.052, 6.255], [3.728, 4.935, 13.098], [9.894, 7.629, 8.761], [5.878, 9.364, 12.72], [5.708, 5.776, 7.213], [1.197, 8.036, 6.485], [10.528, 8.089, 12.741], [0.794, 8.129, 8.082], [0.125, 5.529, 6.93], [5.929, 8.181, 10.284], [8.999, 10.402, 8.51], [2.305, 1.253, 7.849], [1.954, 4.475, 14.952], [0.942, 1.291, 5.503], [7.701, 0.554, 7.807], [5.988, 5.991, 8.801], [3.509, 1.893, 8.756], [6.79, 0.118, 10.691], [10.284, 9.634, 10.48], [2.511, 3.945, 13.446], [0.524, 9.231, 5.632], [6.686, 9.158, 11.369], [4.27, 6.357, 12.566], [9.28, 4.817, 12.993], [8.339, 3.732, 8.578], [10.195, 3.672, 12.366], [3.242, 3.494, 8.765], [4.696, 9.592, 7.322], [5.389, 7.23, 6.552], [7.774, 2.646, 6.203], [4.857, 0.524, 6.62], [4.173, 8.086, 7.229], [8.107, 8.433, 11.663], [3.883, 7.493, 8.723], [3.593, 0.827, 5.637], [8.631, 2.684, 9.837], [2.726, 0.206, 16.072], [9.764, 8.451, 11.415], [1.544, 5.079, 7.59], [6.196, 0.616, 5.722], [9.244, 0.243, 14.689], [3.466, 1.176, 10.14], [9.845, 7.15, 10.316], [0.556, 6.672, 5.864], [9.127, 1.189, 9.61], [2.963, 2.413, 13.339], [10.387, 0.167, 5.99], [2.803, 8.039, 6.369], [2.924, 4.26, 7.36], [6.635, 1.47, 11.593], [10.269, 0.291, 7.6], [5.389, 2.702, 20.933], [8.807, 0.908, 21.482], [6.474, 4.444, 22.517], [9.908, 9.855, 19.686], [2.199, 6.19, 23.494], [5.48, 6.153, 21.018], [3.598, 4.737, 19.644], [1.756, 6.211, 19.588], [7.603, 3.808, 16.5], [4.465, 1.182, 16.368], [7.86, 5.688, 15.908], [8.93, 7.933, 21.571], [9.884, 0.941, 23.272], [5.348, 9.76, 21.04], [3.503, 2.796, 15.848], [6.472, 0.943, 22.524], [8.67, 2.691, 23.618], [3.529, 7.942, 23.455], [7.362, 6.196, 21.899], [1.752, 8.314, 15.264], [4.086, 5.227, 16.619], [2.199, 9.687, 23.497], [4.477, 7.898, 21.654], [7.363, 2.692, 21.899], [2.241, 2.838, 19.434], [8.668, 6.186, 23.614], [7.927, 2.857, 19.895], [9.091, 3.631, 17.737], [0.941, 7.912, 20.263], [8.924, 0.598, 17.342], [9.886, 4.442, 23.259], [5.72, 6.672, 13.247], [5.919, 2.587, 18.83], [3.525, 0.939, 23.445], [0.448, 2.683, 22.556], [8.906, 8.285, 17.354], [7.362, 9.693, 21.902], [8.892, 4.401, 21.554], [2.957, 6.254, 21.593], [8.668, 9.687, 23.625], [0.447, 6.189, 22.558], [0.446, 9.687, 22.567], [6.472, 7.943, 22.526], [1.159, 4.436, 24.332], [4.423, 4.501, 21.638], [4.286, 0.955, 21.588], [5.781, 9.236, 18.988], [9.408, 4.565, 19.515], [4.722, 5.986, 18.352], [6.249, 4.528, 18.212], [9.884, 7.942, 23.268], [9.363, 7.882, 19.488], [3.527, 4.443, 23.444], [4.349, 7.911, 19.605], [6.702, 0.713, 19.158], [2.912, 9.532, 21.641], [0.473, 1.728, 19.216], [6.09, 7.449, 17.816], [2.953, 8.824, 16.803], [4.033, 2.238, 18.407], [1.159, 0.942, 24.341], [8.967, 1.071, 19.239], [4.978, 0.939, 14.5], [1.771, 9.542, 18.223], [8.144, 6.151, 19.928], [2.198, 2.688, 23.492], [1.158, 7.936, 24.339], [10.376, 6.212, 18.703], [1.402, 9.945, 20.018], [1.899, 3.841, 17.583], [0.897, 4.353, 20.088], [2.972, 2.875, 21.6], [2.754, 6.892, 17.994], [8.568, 9.8, 16.134], [10.448, 6.534, 14.664], [7.528, 8.902, 19.903], [7.647, 5.606, 11.34], [7.497, 7.254, 16.677], [7.628, 1.35, 12.86], [2.837, 0.934, 20.15], [2.915, 8.826, 13.921], [6.296, 2.24, 16.87], [4.336, 8.464, 15.127], [2.31, 9.61, 10.486], [5.877, 8.32, 14.189], [7.326, 8.586, 15.338], [4.748, 9.9, 17.443], [5.142, 1.737, 12.086], [0.695, 1.685, 16.197], [8.378, 2.737, 15.035]]}, "run_times": ["melt and quench of 2 cells with the learned potential PET-MAD, 64 runs (162 atoms): 2,363 to 5,085 s each on 4 vCPUs (AMD EPYC, Intel Xeon).", "r²SCAN relaxation, 128 runs (162 atoms): 105 to 721 s each on 16 vCPUs (AMD EPYC, Intel Xeon).", "HSE06 single point, 4 runs (162 atoms): 420 to 1,134 s each on 16 vCPUs (AMD EPYC, Intel Xeon)."]}